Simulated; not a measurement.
{"formula": "Nd4Mg7Ge6", "space_group": "C2/m", "property": "orbital make-up of the electronic states", "method": {"name": "r²SCAN, with Löwdin's projections of the states", "program": "our DFT code", "known_error": "In our tests on 61 crystals, our DFT code and VASP agreed within 0.05 eV on a centre and 1 point on a share nine times in ten, but another choice of orbitals often changes a share by 10 to 60% of itself, and typically moves a centre by 0.1 eV, or by 0.3 for an early metal's d and 0.7 for a metal's p."}, "notes": ["Our DFT code projects the states on free atoms' orbitals, made orthogonal by Löwdin's method, and our own script averages over energy, so counts and shares are approximate.", "The remaining notes are on the crystal's structure and ground state.", "Nd is calculated as trivalent, with its 4f electrons held in the core, so their moment and levels are left out. Its PAW file is pslibrary's, regenerated with an added f projector that was set by agreement with VASP."], "structure": {"cell": {"a": 16.669, "b": 4.414, "c": 12.518, "beta": 122.35}, "sites": [["Nd", "4i", 0.1304, 0, 0.3405], ["Nd", "4i", 0.233, 0, 0.1124], ["Mg", "2a", 0, 0, 0], ["Mg", "4i", 0.1893, 0, 0.6545], ["Mg", "4i", 0.4386, 0, 0.1038], ["Mg", "4i", 0.4601, 0, 0.3611], ["Ge", "4i", 0.1077, 0, 0.8111], ["Ge", "4i", 0.3515, 0, 0.4749], ["Ge", "4i", 0.3793, 0, 0.848]], "relaxed_in": "r²SCAN", "starting_structure": "a calculated one from the Materials Project"}, "values": {"filled_shells": null, "shares_at_the_fermi_level_percent": null}, "ground_state": {"method": "r²SCAN", "program": "our DFT code", "energy_above_hull_meV_per_atom": 0, "magnetic_order_without_4f_moments": "none"}, "notes_on_the_results": {"notes": ["A run for this analysis departs from the ground state's: a moment differs by 0.30 μB. So one of the two isn't converged, or they are in different states. For that reason its figures, which follow, don't count as the crystal's values. Filled states per atom, of the shells that this analysis covers, with their centre, and in brackets their mean energies around the 10% and the 90% mark: Nd 5d, 2.4 electrons at −2.29 eV (−6.75 to −0.39); Ge 4s, 1.5 electrons at −8.76 eV (−9.43 to −6.17); Ge 4p, 3.8 electrons at −2.45 eV (−4.33 to −1.18). Energies are from the Fermi level, and states are counted down to −17 eV. A shell may have gaps between its marks, and a little weight in a distant band can pull either one far out. The d shell of Nd is wide enough to take in part of its neighbours' states, so its count can be too high.", "A run for this analysis departs from the ground state's: a moment differs by 0.30 μB. So one of the two isn't converged, or they are in different states. For that reason its figures, which follow, don't count as the crystal's values. States at the Fermi level, per eV and per atom of each element: Nd 5d 1.106, Ge 4s 0.017 and Ge 4p 0.226. So the states there are 62% Nd 5d, 1% Ge 4s, 19% Ge 4p and 17% in other orbitals. The d shell of Nd is wide enough to take in part of its neighbours' states, so its share can be too high. All the states, of both spins, per eV and atom: 0.417 at the Fermi level. Below it they average 0.290 over 0.3 eV and 0.304 over 1.5 eV, and above it 0.345 and 0.397. Within 1.5 eV of the Fermi level, and averaged over about 0.1 eV, that density is highest (0.70) at the lower end of that range. It is lowest (0.15) at −0.70 eV."]}, "run_times": {"this_property": ["Our DFT code, r²SCAN single point with density of states (17 atoms, 9×9×9 k-mesh, 16×16×16 k-mesh for the density of states, spin-polarised): 18 min on 16 vCPUs (AMD EPYC).", "Our DFT code, r²SCAN single point with density of states (17 atoms, 13×13×13 k-mesh, 16×16×16 k-mesh for the density of states, spin-polarised): 13 min on 32 vCPUs (AMD EPYC).", "Together these used 12 vCPU-hours."]}}